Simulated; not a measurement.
{"formula": "NaPb2MoF8", "space_group": "P2/m", "property": "orbital make-up of the electronic states", "method": {"name": "r²SCAN+U (U = 2.7 eV on Mo), with Löwdin's projections of the states", "program": "our DFT code", "known_error": "In our tests on eleven compounds of Cr to Ni, VASP's U, which acts on other orbitals than our DFT code's, gave the d states 1 to 9 points more of the valence edge, in one made the lowest empty state another band's, and moved the d states' centre up by up to 0.4 eV and the anion's p down by up to 0.6 in the five where those were compared, while another choice of orbitals often changes a share by 10 to 60% of itself."}, "notes": ["Our DFT code projects the states on free atoms' orbitals, made orthogonal by Löwdin's method, and our own script averages over energy, so counts and shares are approximate.", "A shell's centre is the mean energy of the middle 80% of its filled states, over all its element's atoms, and its marks are the means around their 10% and 90% points. Its count includes its share of the bonds, so a formally empty shell has one too.", "What a shell has below the lowest energy that is counted, as in the 2s bands of N, O and F, is left out, so its count can be short.", "Energies are from the valence-band top, and states are counted down to −12 eV, or −17 for Pb 6s. A shell may have gaps between its marks, so its centre is a mean and needn't be a level. Weight in a distant band can pull a mark far out, and the centre too.", "The U lowers the filled states of the shell that it acts on and raises the empty ones, so these figures depend on its size.", "The shares of the highest filled and the lowest empty state are means over any states that are degenerate with them. Those within 0.3 eV can differ, since a flatter band nearby can outweigh that state.", "The rest of the states lies in shells that aren't named, such as most elements' outer s, or in no orbital, as between the atoms. Most metals' empty p shells aren't projected on, so their neighbours' counts and shares take in part of that weight.", "These states are calculated without spin–orbit coupling, which would split Pb 6p.", "The remaining notes are on the crystal's structure and ground state.", "The gap in r²SCAN+U may be too narrow, but a U on Mo or W can also open a gap in a crystal that is really a metal.", "r²SCAN+U can choose the wrong magnetic order, or give one to a crystal that really has none."], "values": {"filled_shells": {"Pb 6s": {"electrons_per_atom": 1.9, "centre_eV": -5.5, "lower_mark_eV": -7.7, "upper_mark_eV": -1.4}, "Pb 6p": {"electrons_per_atom": 0.7, "centre_eV": -4.58, "lower_mark_eV": -5.6, "upper_mark_eV": -2.9}, "Mo 4d": {"electrons_per_atom": 3.8, "centre_eV": -2.32, "lower_mark_eV": -5.7, "upper_mark_eV": -0.1}, "F 2p": {"electrons_per_atom": 5.6, "centre_eV": -3.97, "lower_mark_eV": -5.6, "upper_mark_eV": -2.6}}, "shares_within_0.3_eV_of_the_valence_band_top_percent": {"Mo 4d": 64, "F 2p": 30, "Pb 6s": 3, "Pb 6p": 1, "the rest": 2}, "shares_within_0.3_eV_of_the_conduction_band_bottom_percent": {"Pb 6p": 63, "Mo 4d": 14, "F 2p": 9, "the rest": 13}, "shares_of_the_highest_filled_state_percent": {"Mo 4d": 55, "F 2p": 36, "Pb 6s": 7, "the rest": 2}, "shares_of_the_lowest_empty_state_percent": {"Pb 6p": 63, "Mo 4d": 14, "F 2p": 9, "the rest": 14}}, "structure": {"cell": {"a": 4.346, "b": 7.735, "c": 5.638, "beta": 95.47}, "sites": [["Na", "1a", 0, 0, 0], ["Pb", "2l", 0.5, 0.2476, 0.5], ["Mo", "1b", 0, 0.5, 0], ["F", "2m", 0.4288, 0, 0.25], ["F", "2n", 0.4141, 0.5, 0.2115], ["F", "4o", 0.0597, 0.29, 0.7706]], "relaxed_in": "r²SCAN+U (U = 2.7 eV on Mo)", "starting_structure": "a calculated one from the Alexandria database"}, "ground_state": {"method": "r²SCAN+U", "program": "our DFT code", "energy_above_hull_meV_per_atom": 44, "magnetic_order": "antiferromagnetic"}, "run_times": {"this_property": ["Our DFT code, r²SCAN+U single point with density of states (24 atoms, 4×4×4 k-mesh, 9×9×9 k-mesh for the density of states, spin-polarised): 1.8 min on 16 vCPUs (Intel Xeon)."]}}